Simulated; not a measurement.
{"formula": "HfTiNi", "space_group": "Cmcm", "property": "orbital make-up of the electronic states", "method": {"name": "r²SCAN, with Löwdin's projections of the states", "program": "our DFT code", "known_error": "In our tests on 61 crystals, our DFT code and VASP agreed within 0.05 eV on a centre and 1 point on a share nine times in ten, but another choice of orbitals often changes a share by 10 to 60% of itself, and typically moves a centre by 0.1 eV, or by 0.3 for an early metal's d and 0.7 for a metal's p."}, "notes": ["Our DFT code projects the states on free atoms' orbitals, made orthogonal by Löwdin's method, and our own script averages over energy, so counts and shares are approximate.", "A shell's centre is the mean energy of the middle 80% of its filled states, over all its element's atoms, and its marks are the means around their 10% and 90% points. Its count includes its share of the bonds, so a formally empty shell has one too.", "Energies are from the Fermi level, and states are counted down to −12 eV, or −17 for Hf 5d and Ti 3d. A shell may have gaps between its marks, so its centre is a mean and needn't be a level. Weight in a distant band can pull a mark far out, and the centre too.", "Densities of states are of both spins, and are converged to about 5%, except beside narrow peaks and in dips. Those at the Fermi level are averaged over about 0.1 eV, so beside a steep edge they take in its tail.", "The rest of the states lies in shells that aren't named, such as most elements' outer s, or in no orbital, as between the atoms. Most metals' empty p shells aren't projected on, so their neighbours' counts and shares take in part of that weight.", "These states are calculated without spin–orbit coupling, which would split Hf 5d."], "caution": "The crystal's structure or ground state is in some doubt; see the notes after the results.", "structure": {"cell": {"a": 4.354, "b": 10.176, "c": 4.379}, "sites": [["Hf", "4c", 0, 0.1, 0.25], ["Ti", "4c", 0, 0.4088, 0.25], ["Ni", "4c", 0, 0.752, 0.25]], "relaxed_in": "r²SCAN", "starting_structure": "a calculated one from the Alexandria database"}, "values": {"filled_shells": {"Hf 5d": {"electrons_per_atom": 3.3, "centre_eV": -1.99, "lower_mark_eV": -3.9, "upper_mark_eV": -0.5}, "Ti 3d": {"electrons_per_atom": 2.9, "centre_eV": -1.43, "lower_mark_eV": -3.5, "upper_mark_eV": -0.3}, "Ni 3d": {"electrons_per_atom": 8.8, "centre_eV": -2.36, "lower_mark_eV": -3.3, "upper_mark_eV": -1.0}}, "states_at_the_fermi_level_per_eV_per_atom": 0.73, "mean_states_per_eV_per_atom_in_ranges_from_the_fermi_level": {"−1.5 to 0 eV": 1.09, "−0.3 to 0 eV": 0.81, "0 to 0.3 eV": 0.75, "0 to 1.5 eV": 0.98}, "shares_at_the_fermi_level_percent": {"Ti 3d": 40, "Hf 5d": 24, "Ni 3d": 20, "the rest": 16}, "states_at_the_fermi_level_per_eV_per_atom_of_its_element": {"Hf 5d": 0.52, "Ti 3d": 0.87, "Ni 3d": 0.44}}, "ground_state": {"method": "r²SCAN", "program": "our DFT code", "energy_above_hull_meV_per_atom": 81, "magnetic_order": "antiferromagnetic", "kind_of_order_is_decided_in_this_method": false}, "notes_on_the_results": {"notes": ["Within 1.5 eV of the Fermi level the density of states, per eV and atom and averaged over about 0.1 eV, is highest (2.69) at −0.70 eV. It stays above half of that from −0.83 to −0.53 eV. Within 1.5 eV of the Fermi level it is lowest (0.54) at −1.30 eV.", "The remaining notes are on the crystal's structure and ground state.", "The magnetic order is undecided, since the lowest states are too close to rank with confidence. Only some starts reach its moments, and DFT often gives such a metal moments that the real one lacks, so this one's may not be real."]}, "run_times": {"this_property": ["Our DFT code, r²SCAN single point with density of states (6 atoms, 648 k-points, 3,840-point k-mesh for the density of states, spin-polarised): 1.8 min on 16 vCPUs (AMD EPYC)."]}}